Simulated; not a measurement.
{"formula": "La2Au3SnGe4", "space_group": "P-4m2", "property": "Mössbauer parameters", "of": {"nucleus": "197Au"}, "method": {"name": "r²SCAN", "program": "dft", "known_error": "Those of linear gold(I) were 11 to 38% too small, and those of square-planar gold(III) up to 1.9 mm/s off, most of all where the measured one is near zero."}, "notes": ["Spin–orbit coupling is left out, which can move the gradients at and beside Au and Sn. In our tests it moved some heavy elements' by next to nothing, and Bi's in Bi₂Se₃ by over half.", "The line was fitted to shifts from −1.47 to +2.45 mm/s, so one outside that range may be further off."], "values": {"sites": {"Au1": {"isomer_shift_mm_per_s": null, "quadrupole_splitting_mm_per_s": -1.07, "Vzz_1e21_V_per_m2": -10.1, "asymmetry": 0, "Vzz_axis": "along c"}, "Au2": {"isomer_shift_mm_per_s": null, "quadrupole_splitting_mm_per_s": 0.2, "Vzz_1e21_V_per_m2": 1.88, "asymmetry": 0.22, "Vzz_axis": "at right angles to c"}}}, "structure": {"cell": {"a": 4.655, "c": 10.211}, "sites": [["La", "2g", 0, 0.5, 0.2629], ["Au", "1a", 0, 0, 0], ["Au", "2g", 0, 0.5, 0.6169], ["Sn", "1b", 0.5, 0.5, 0], ["Ge", "1c", 0.5, 0.5, 0.5], ["Ge", "1d", 0, 0, 0.5], ["Ge", "2g", 0, 0.5, 0.8608]], "relaxed_in": "r²SCAN", "starting_structure": "a calculated one from the Alexandria database"}, "ground_state": {"method": "r²SCAN", "program": "dft", "energy_above_hull_meV_per_atom": 100, "magnetic_order": "none"}, "notes_on_the_results": {"notes": ["The parameters are for atoms at rest. Velocities are for the γ ray of 77.3 keV. The splitting has the sign of eQVzz, for the ground level's tabulated quadrupole moment Q of +547 mb (Stone, IAEA, INDC(NDS)-0833, 2021). A site's number counts its element's sites in the structure's order.", "At Au1 the isomer shift comes out as +2.61 mm/s.", "At Au2 the isomer shift comes out as +3.24 mm/s.", "By Löwdin's projections in the DFT code, Au1's d orbitals hold 9.62 electrons, and dxy + dx²−y² − (dxz + dyz)/2 − dz² is −0.01, with z along the axis of Vzz; Au2's d orbitals hold 9.51 electrons, and dxy + dx²−y² − (dxz + dyz)/2 − dz² is 0.00, with z along the axis of Vzz. These counts move charge from anions to cations, so they compare only between sites with like neighbours, and to about 0.03 electron. A positive imbalance makes Vzz more positive, but uneven p orbitals, which aren't counted, often outweigh it.", "The isomer shift is against a source in Pt, from the density at the nucleus by a straight line that is fitted to the measured shifts of 12 sites. It misses those by nearly a fifth of their range, so the shift isn't given as a value."]}, "run_times": {"this_property": ["r²SCAN single point with electric field gradients (10 atoms, 1,800 k-points): 62 s on 4 vCPUs (AMD EPYC).", "r²SCAN single point with electric field gradients on a coarser k-mesh as a check (10 atoms, 968 k-points): 2.5 min on 4 vCPUs (Intel Xeon).", "r²SCAN single point (10 atoms, 384 k-points): 46 s on 4 vCPUs (AMD EPYC).", "Together these used 17 vCPU-minutes."]}}